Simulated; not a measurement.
{"formula": "BaRuIrO6", "space_group": "P312", "property": "altermagnetism and spin splitting", "method": {"name": "r²SCAN", "program": "dft", "known_error": "Its classing of a given order agreed with a second analysis for all 137 antiferromagnets in our tests, so it is as sure as the calculated order and structure."}, "notes": ["The values leave out spin–orbit coupling.", "The remaining notes are on the crystal's structure and ground state.", "The ground state's two gaps alone don't show whether spin–orbit coupling has inverted the bands.", "With spin–orbit coupling a gap in r²SCAN is usually too narrow, unless the bands are inverted, so it needn't be nearer the real one than the gap without.", "The magnetic orders were compared without spin–orbit coupling, which is strong on Ru and Ir, and can change which is lowest.", "r²SCAN can choose the wrong magnetic order, or give one to a crystal that really has none."], "caution": "The crystal's structure or ground state is in some doubt; see the notes after the results.", "values": {"is_altermagnet": false, "largest_spin_moment_within_a_sphere_μB": 1.24}, "structure": {"cell": {"a": 5.289, "c": 5.586}, "sites": [["Ba", "1a", 0, 0, 0], ["Ru", "1d", "1/3", "2/3", 0.5], ["Ir", "1f", "2/3", "1/3", 0.5], ["O", "6l", 0.0018, 0.3897, 0.6896]], "relaxed_in": "r²SCAN", "starting_structure": "a calculated one from the Alexandria database"}, "ground_state": {"method": "r²SCAN", "program": "dft", "energy_above_hull_meV_per_atom": 14, "magnetic_order": "antiferromagnetic"}, "notes_on_the_results": {"notes": ["In the calculated order, spins are opposed in all of the Ir–Ru pairs at 3.05 Å. The real crystal's pattern can be another.", "It isn't an altermagnet, since a translation takes one spin's atoms to the other's, which makes the two spins' bands the same at every k-point. None of the orders that were searched is one.", "The remaining notes are on the crystal's structure and ground state.", "Without a U, the gap in r²SCAN of a compound with moments on an open d shell can be several times too narrow."]}}